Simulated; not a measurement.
{"formula": "Ti2Ag", "space_group": "I4/mmm", "property": "pair of antisites", "of": {"defect": "Ag and Ti on each other's sites", "charge": 0}, "method": {"name": "r²SCAN supercell, relaxed in a fixed cell", "program": "dft", "known_error": "It wasn't checked against measurement; in seven tests a larger cell changed it by up to 0.34 eV, and may change it by more where the two atoms aren't neighbours or leave their sites."}, "notes": ["Two nearby atoms of unlike elements, from among Ag and Ti, were exchanged in a supercell of 48 atoms that repeats every 9.6 Å, and all atoms were relaxed in the fixed cell."], "values": {"energy_to_exchange_two_nearby_atoms_eV": 1.36}, "structure": {"cell": {"a": 2.936, "c": 11.888}, "sites": [["Ti", "4e", 0, 0, 0.3284], ["Ag", "2a", 0, 0, 0]], "relaxed_in": "r²SCAN", "starting_structure": "a calculated one from the Materials Project"}, "ground_state": {"method": "r²SCAN", "program": "dft", "energy_above_hull_meV_per_atom": 0, "magnetic_order": "none"}, "notes_on_the_results": {"notes": ["The pair is Ag–Ti (2.91 Å), whose exchange takes 1.36 eV.", "The mean distance to the atoms that were nearest to each site goes from 2.92 to 2.92 Å with Ti on Ag's site (7 Ti and 5 Ag, which end at 2.82 to 2.97 Å) and from 2.88 to 2.88 Å with Ag on Ti's site (9 Ti and 3 Ag).", "The exchanged atoms' moments: Ti +1.3 μB, against +0.0 on its own site. Each is counted in a sphere whose size follows the atom's shortest bond, so part of a change can come from that. It has a moment of 2.64 μB.", "A learned potential (PET-OMat) gave DFT its first guess, and found no other low minimum by pushing the atoms around this pair, leaving aside any in which it goes back."]}, "run_times": {"this_property": ["The learned potential PET-OMat, relaxations of a supercell with an antisite pair (48 atoms, 1 defect position): 18 s on 16 vCPUs (Intel Xeon).", "r²SCAN relaxation in a fixed cell, 3 runs (48 atoms, 3×3×3 k-mesh): from 6.1 min (4 steps) to 18 min (spin-polarised, 5 steps) on 16 vCPUs, summing to 32 min.", "r²SCAN single point, 3 runs: from 11 s (3 atoms, 2,880 k-points) to 18 min (48 atoms, 3×3×3 k-mesh, spin-polarised) on 16 vCPUs, summing to 32 min.", "r²SCAN single point (3 atoms, 432 k-points): 7 s on 4 vCPUs (AMD EPYC).", "r²SCAN single point (48 atoms, 180 k-points, spin-polarised): 35 min on 32 vCPUs (AMD EPYC).", "Together these used 36 vCPU-hours.", "Its runs, timed or not, include those on the perfect crystal."]}}